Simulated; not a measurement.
{"material": "amorphous Zn₃₅In₂₂Si₂₂Sn₂₁ oxide", "family": "amorphous oxide semiconductors", "design": {"base": "Zn", "second": "Si", "second_percent": 22, "third": "Sn", "third_percent": 21, "fourth": "In", "fourth_percent": 22}, "nominal_atomic_percent": {"In": 8.66, "O": 60.63, "Si": 8.66, "Sn": 8.27, "Zn": 13.78}, "method": "The learned potential PET-MAD-S 1.6 cooled 6 melts of about 100 atoms (starting temperature 3200 to 4300 K) at 71 to 94 K/ps, with its pressure corrected to DFT's, to 45% of their starting temperature, and then to 300 K in a few ps. r²SCAN+rVV10 then relaxed each glass's atoms and volume at 0 K. Springs kept the hot anions from pairing. So fast a quench leaves more disorder than a real glass has, and the composition may really crystallise or unmix. VASP then calculated the cells in r²SCAN+rVV10 at one k-point, without spin. A cell counts as relaxed if no force is over 0.15 eV/Å. A learned potential proposes how the ions follow a strain or a field, and directions in which it slides are pinned. That can leave one cell's modulus a fifth too high. The moduli are Voigt's averages, an upper bound. Neighbours are counted within 1.32 times the cation's usual distance to its three nearest anions, and their means are over the cations. The mean bond length averages each kind of bond's median. The formation energy is from the elements' crystals and molecules, whose runs had their own cutoff and k-meshes, with no correction. The electrons' responses are plain r²SCAN's. ε∞ is from our DFT code, by perturbation theory on a 3×3×3 mesh, with the cells as VASP had relaxed them. The ions' part of κ is VASP's, with Born charges from a finite field at one k-point. The spectrum is VASP's, of independent electrons on a 3×3×3 mesh, with the empty bands raised by HSE06's shift. Tauc's line is fitted where α is 30,000 to 200,000 per cm, and no gap is given where it ends well below the cells' lowest transitions. The index is at 633 nm, from our DFT code's ε∞, with that spectrum's dispersion.", "check_against_measurements": {"summary": "Against measurements on dense films and bulk glasses of oxides and oxynitrides, this method's mean error, and its root-mean-square error in a change, were: density 1% low and 5% (45 cases); Young's modulus 18% low and 21% (29 cases); index 1% high and 3% (34 cases); dielectric constant κ 3% low and 37% (76 cases); Tauc gap 13% low and 23% (31 cases, and 1 with no value). Over amorphous materials of all sorts, they were 1% high and 2% for 50 bond lengths, and 1% high and 13% for 53 coordination numbers. No formation energy or thermal conductivity was compared. Those cases had ε∞ from VASP's finite field at one k-point, so the index and κ with our DFT code's ε∞ haven't been compared with measurements.", "properties": {"density": {"bar": "met", "least_change_taken_as_resolved": "12%"}, "Young's modulus": {"bar": "missed, with an error in a change of 21% (23% among films), against a bar of 11% and 64% for predicting no change", "least_change_taken_as_resolved": "26%"}, "refractive index": {"bar": "missed, with an error in a change of 4.1% among films, against a bar of 3.5% and 19% for predicting no change", "least_change_taken_as_resolved": "7%"}, "dielectric constant κ": {"bar": "missed, with an error in a change of 37% (45% among films), against a bar of 15% and 90% for predicting no change", "least_change_taken_as_resolved": "57%"}, "mean bond length": {"bar": "missed, with an error in a change of 2.7% among films, against a bar of 2% and 22% for predicting no change", "least_change_taken_as_resolved": "4%"}, "mean coordination number": {"bar": "missed, with an error in a change of 13% (15% among films), against a bar of 10% and 69% for predicting no change", "least_change_taken_as_resolved": "17%"}}}, "density_g_per_cm3": {"mean": 5.464, "standard_error": 0.086, "cells": 6}, "youngs_modulus_gpa": {"mean": 96.94, "standard_error": 3.661, "cells": 6}, "refractive_index": {"mean": 1.962, "standard_error": 0.025, "cells": 4}, "static_dielectric_constant": {"mean": 12.724, "standard_error": 0.966, "cells": 4}, "mean_coordination": {"mean": 4.928, "standard_error": 0.032, "cells": 6}, "mean_bond_length_angstrom": {"mean": 1.99, "standard_error": 0.005, "cells": 6}, "formation_energy_ev_per_atom": {"mean": -2.005, "standard_error": 0.01, "cells": 6}, "reuss_lower_bound_on_youngs_modulus_gpa": 88.841, "neighbours": {"In": {"O": {"number": 5.731, "median_distance_angstrom": 2.158}}, "O": {"In": {"number": 0.816, "median_distance_angstrom": 2.158}, "Si": {"number": 0.573, "median_distance_angstrom": 1.637}, "Sn": {"number": 0.778, "median_distance_angstrom": 2.054}, "Zn": {"number": 1.033, "median_distance_angstrom": 2.006}}, "Si": {"O": {"number": 4.019, "median_distance_angstrom": 1.637}}, "Sn": {"O": {"number": 5.68, "median_distance_angstrom": 2.054}}, "Zn": {"O": {"number": 4.542, "median_distance_angstrom": 2.006}}}, "notes_on_the_results": {"remarks": ["HSE06's highest filled and lowest empty levels at Γ, which may be a defect's, lie 2.56, 2.58, 2.99, 2.96 eV apart in the cells. It puts the six levels on each side of the gap 1.21 eV further apart, on average, than r²SCAN does.", "No Tauc gap is given, since the fitted line ends below the cells' lowest transitions.", "The cells' own indices are 1.980, 2.023, 1.911, 1.931, and those cells' mean density is 5.439 g/cm³."]}, "run_times": ["r²SCAN response to a field in our DFT code, 4 runs (97 to 102 atoms): 25 to 31 s each on one H100."]}